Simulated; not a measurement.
{"formula": "MgTa2O6", "space_group": "P4_2/mnm", "property": "point defect", "of": {"defect": "interstitial H"}, "method": {"name": "r²SCAN supercell at one k-point, searched from several starting structures in PBEsol, corrected for its size, and set against HSE06's band edges", "program": "VASP 6.6.1, with our DFT code for the band edges and the permittivity, and pydefect 0.10.1 for the correction", "known_error": "This sort of defect wasn't checked systematically, but donors' levels deeper than 0.1 eV were 0.4 eV from measured ones on average, and anion vacancies' 0.6 eV; formation energies were 0.5 eV off for Schottky and Frenkel pairs, nearly all in halides, and a like calculation of neutral oxygen vacancies was 0.8 eV off."}, "notes": ["Charges from +1 to −1 were calculated, in a supercell of 90 atoms whose images lie 10.3 Å apart. There, at one mean-value k-point, away from Γ, VASP relaxed twelve defect structures with PBEsol, and then, with r²SCAN, the best at each charge that the defect held. A relaxation stops, often at its first step in the second functional, once it is predicted to gain under 4 meV more in the first or 8 meV in the second, and that gain is counted. One that runs out of steps may have up to 50 meV left. The size correction (after Kumagai and Oba) uses a static permittivity of 31 to 32 by axis.", "Only its likeliest places were calculated, so a lower one may have been missed. Only the nearest neighbours are listed, so longer bonds may be left out. In such a compound of Ta, HSE06's gap may be too wide as well as too narrow, and the levels' depths err with it. The edges' error also passes into the formation energies of charged states, and of those with a shallow or localised carrier.", "The remaining notes are on the crystal's structure and ground state.", "A real form can lie above another if it is made at high pressure or temperature. DFT can also misrank two forms, as r²SCAN puts rutile above anatase, and hcp Co above bcc.", "In a wide-gap oxide of Ti, V, Nb, Ta, Mo or W, the gap in r²SCAN is typically 0 to 15% below the measured edge of absorption, by our tests."], "caution": "Some of these results are doubtful; see the notes after them.", "values": {"host_band_gap_eV": 4.4, "stable_charges": [1, 0, -1], "transition_levels": [{"charges": "+1/0", "above_valence_band_eV": null, "below_conduction_band_eV": null}, {"charges": "0/-1", "above_valence_band_eV": null, "below_conduction_band_eV": null}], "formation_energy_with_fermi_level_at_valence_band_top_eV": {"+1": -2.01, "0": null, "-1": 6.29}, "formation_energy_with_fermi_level_in_mid_gap_eV": 0.19, "growth_for_these_energies": {"favours_the_defect": "most", "chemical_potentials_from_elements_at_0_K_eV": {"H": -0.71}, "in_equilibrium_with": ["H₂ gas at 1000 K and 1 bar"]}, "unpaired_electrons": {"+1": 0, "0": 1, "-1": 0}}, "structure": {"cell": {"a": 4.724, "c": 9.191}, "sites": [["Mg", "2a", 0, 0, 0], ["Ta", "4e", 0, 0, 0.3322], ["O", "4f", 0.3106, 0.3106, 0], ["O", "8j", 0.2977, 0.2977, 0.3244]], "relaxed_in": "r²SCAN", "starting_structure": "a measured one from the Crystallography Open Database"}, "ground_state": {"method": "r²SCAN", "program": "our DFT code", "energy_above_hull_meV_per_atom": 6, "magnetic_order": "none"}, "notes_on_the_results": {"notes": ["Aligned by the mean electrostatic potential, HSE06's valence-band top lies 0.72 eV below r²SCAN's, and its conduction-band bottom 0.31 eV above r²SCAN's, whose gap is 3.37 eV with the supercell's settings. These values leave out spin–orbit coupling, which hardly changes the ground state's gap. Unless it is said below, a deep level stays put while those edges move, so its depth changes by that edge's shift.", "The charges' crossing (+1/−1) lies 4.15 eV above the valence-band top.", "At a charge of +1, it has 1 O at 1.00 Å. At a charge of −1, it has 2 Ta at 1.78 Å and 4 O at 1.96 to 2.06 Å. At a charge of 0 the defect has the localised electron. It is shared by two Ta, which close from 3.09 to 2.89 Å and hold 38% of its orbital each.", "The following capture's numbers are only for information, and aren't settled, since the energy of one of its two charges isn't. At a charge of 0 the defect can capture a hole from the valence-band top, which frees 4.01 eV. The atoms then move, by 2.9 amu^½ Å in mass-weighted distance, and give 1.19 eV to phonons, so the emission peaks at 2.83 eV. Of that relaxation, 0.31 eV is the correction for the cell's size, mostly for the ions' polarisation beyond it. The motion and its forces are only those within the cell. By the forces that set off that motion, the phonons' mean energy is 73 meV, and so the Huang–Rhys factor is 16. That makes the band 0.69 eV wide at half its height in the cold, and 0.74 eV at 300 K. The two states' parabolas cross 1.7 eV up, which is the classical barrier to capture without light. Any error in HSE06's gap passes into these energies.", "An electron traps itself beside it by 0.39 eV, and in the perfect crystal by 0.30 eV, so the defect hardly binds it, and the energy and levels at a charge of 0 aren't counted.", "These numbers aren't settled, and are only for information. With the Fermi level at the valence-band top, the formation energy came out at 2.00 eV at a charge of 0. A localised carrier's energy is from an orbital of the distorted cell without it, and moves with its band edge from r²SCAN to HSE06. Counted from the valence-band top, the runs put the level (+1/0) at 4.01 eV and the level (0/−1) at 4.28 eV.", "H₂ is taken as no richer than at 1000 K and 1 bar, and all else is at 0 K. Steam and hydrogen's other gaseous compounds are counted only as solids at 0 K, so in a crystal that hydrogen reduces easily the true formation energy is higher. With the Fermi level less than 2.01 eV above the valence-band top its energy is below zero, so it would form until it had pushed the Fermi level back.", "The remaining notes are on the crystal's structure and ground state.", "The crystal lies 6 meV per atom above another structure of this formula, one built by analogy with a form of CdTa₂O₆, in space group Pbcn."]}, "run_times": {"this_property": ["Our DFT code, r²SCAN single point (18 atoms, 75 k-points): 5 s on 4 vCPUs (Intel Xeon 6975P-C).", "Our DFT code, HSE06 single point with band energies (18 atoms, 32 k-points, bands at 1 k-point): 23 s on 16 vCPUs (AMD EPYC).", "Our DFT code, r²SCAN single point with band energies (18 atoms, 108 k-points, bands at 4 k-points): 11 s on 4 vCPUs (AMD EPYC).", "Our DFT code, r²SCAN DFPT Γ-point phonons, permittivity and Born charges with their ground state (18 atoms, 75 k-points, further k-points of its own for the field's response): 22 s on 16 vCPUs (AMD EPYC).", "pydefect, finite-size charge corrections, 16 runs: 2 to 3 s each on 4 vCPUs, summing to 43 s.", "Its runs, timed or not, include those on the perfect crystal, and any on an element, but not those behind its hull of competing phases."]}}